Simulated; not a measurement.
{"formula": "Ba4CaZr5O15", "space_group": "P4/mmm", "property": "elastic stiffness", "method": {"name": "r²SCAN, from the stresses under strains of about 1% with the atoms relaxed, at 0 K", "program": "dft", "known_error": "In our tests of r²SCAN on semiconductors and insulators without moments, the bulk modulus was typically 6% from the measured one (167 crystals), and the shear modulus 4%, mostly too high (57)."}, "notes": ["The constants are the independent ones, in Voigt's notation, with x along a and y in the plane of a and b.", "The first three moduli are a polycrystal's, as Hill's means of Reuss's and Voigt's bounds, and they give the sound speeds and the Debye temperature. The hydrostatic bulk modulus is a single crystal's, in the limit of zero pressure. The minimum conductivity is Cahill's estimate of what vibrations alone would carry in the same solid fully disordered, at high temperature, and isn't the crystal's.", "An elastically stable crystal can still have unstable vibrations.", "The remaining notes are on the crystal's structure and ground state.", "The gap in r²SCAN is typically 20 to 30% too narrow, by our tests."], "caution": "The crystal's structure or ground state is in some doubt; see the notes after the results.", "values": {"bulk_modulus_GPa": 164, "shear_modulus_GPa": 92.0, "young_modulus_GPa": 232, "poisson_ratio": 0.26, "elastically_stable": true, "elastic_constants_GPa": {"C11": 320, "C12": 87.4, "C13": 83.0, "C33": 324, "C44": 73.2, "C66": 87.3}, "density_g_per_cm3": 5.82, "hydrostatic_bulk_modulus_GPa": 164, "bulk_modulus_bounds_GPa": [164, 164], "shear_modulus_bounds_GPa": [89.8, 94.2], "universal_anisotropy_index": 0.25, "bulk_over_shear_modulus": 1.78, "young_moduli_along_x_y_z_GPa": [285, 285, 291], "linear_compressibilities_along_x_y_z_per_TPa": [2.04, 2.04, 2.04], "longitudinal_sound_speed_km_per_s": 7.01, "transverse_sound_speed_km_per_s": 3.98, "mean_sound_speed_km_per_s": 4.42, "debye_temperature_K": 538, "minimum_lattice_thermal_conductivity_W_per_m_K": 1.4}, "structure": {"cell": {"a": 4.187, "c": 20.93}, "sites": [["Ba", "2g", 0, 0, 0.1975], ["Ba", "2g", 0, 0, 0.3993], ["Ca", "1a", 0, 0, 0], ["Zr", "1d", 0.5, 0.5, 0.5], ["Zr", "2h", 0.5, 0.5, 0.0968], ["Zr", "2h", 0.5, 0.5, 0.2986], ["O", "1c", 0.5, 0.5, 0], ["O", "2e", 0, 0.5, 0.5], ["O", "2h", 0.5, 0.5, 0.1981], ["O", "2h", 0.5, 0.5, 0.3993], ["O", "4i", 0, 0.5, 0.0946], ["O", "4i", 0, 0.5, 0.2984]], "relaxed_in": "r²SCAN", "starting_structure": "a calculated one from the Materials Project"}, "ground_state": {"method": "r²SCAN", "program": "dft", "energy_above_hull_meV_per_atom": 40, "magnetic_order": "none"}, "notes_on_the_results": {"notes": ["The remaining notes are on the crystal's structure and ground state.", "Another structure of this formula, one from the Materials Project in space group I-42m, lies 11 meV per atom below the crystal."]}, "run_times": {"this_property": ["r²SCAN relaxation in a fixed cell for the elastic constants (25 atoms, 50 k-points, 8 steps): 16 s on 16 vCPUs (AMD EPYC).", "r²SCAN relaxation in a fixed cell for the elastic constants, 4 runs (25 atoms, 50 k-points): from 36 s (3 steps) to 73 s (10 steps) on 4 vCPUs, summing to 3.6 min.", "Together these used 19 vCPU-minutes."]}}